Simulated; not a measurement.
{"formula": "Hf2TiCu4Si4", "space_group": "Immm", "property": "band gap", "method": {"name": "HSE06, without phonons or spin–orbit coupling", "program": "dft", "known_error": "In our tests HSE06 closed several narrow gaps, of up to 0.3 eV, and an optical one of 0.75 eV. A zero can also be false where the real crystal has a lower symmetry."}, "structure": {"cell": {"a": 3.892, "b": 6.258, "c": 12.853}, "sites": [["Hf", "4i", 0, 0, 0.3763], ["Ti", "2b", 0, 0.5, 0.5], ["Cu", "8l", 0, 0.1947, 0.1714], ["Si", "4g", 0, 0.3022, 0], ["Si", "4j", 0.5, 0, 0.2118]], "relaxed_in": "r²SCAN", "starting_structure": "a calculated one from the Open Quantum Materials Database"}, "values": {"band_gap_eV": 0.0}, "ground_state": {"method": "r²SCAN", "program": "dft", "energy_above_hull_meV_per_atom": 23, "band_gap_eV": 0.0, "band_gap_with_spin_orbit_eV": 0.0, "magnetic_order": "none"}, "run_times": {"this_property": ["HSE06 single point with band energies (11 atoms, 135 k-points, bands at 10 k-points): 42 s on 16 vCPUs (AMD EPYC)."]}}